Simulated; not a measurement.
{"formula": "TiNi5Pt6", "space_group": "Cmmm", "property": "electric field gradients and quadrupole couplings", "method": {"name": "r²SCAN", "program": "our DFT code", "known_error": "These runs use our DFT code's usual PAW data, as the ground state did."}, "notes": ["The gradients are for atoms at rest. Vzz is the tensor's principal value of largest size. A coupling is the size of eQVzz/h, for the isotope's tabulated quadrupole moment Q (Stone, IAEA, INDC(NDS)-0833, 2021). A site's number counts its element's sites in the structure's order.", "Spin–orbit coupling is left out, which can move the gradients at and beside Pt. In our tests it moved some heavy elements' by next to nothing, and Bi's in Bi₂Se₃ by over half.", "The gradients are those of the magnetic state, whose order, uneven filling of the orbitals or slight distortion can give a site a gradient or an asymmetry that the structure's symmetry forbids. Where it makes a site's atoms differ, the largest is given. An NQR line leaves out the hyperfine field of that order, which would split it.", "The remaining notes are on the crystal's structure and ground state.", "r²SCAN can give a metal moments that are too large, or that the real one lacks, and can choose the wrong order."], "caution": "Some of these results are doubtful; see the notes after them.", "structure": {"cell": {"a": 3.84, "b": 11.496, "c": 7.285}, "sites": [["Ti", "2a", 0, 0, 0], ["Ni", "2d", 0, 0, 0.5], ["Ni", "4i", 0, 0.3321, 0], ["Ni", "4j", 0, 0.3397, 0.5], ["Pt", "4l", 0, 0.5, 0.2469], ["Pt", "8n", 0, 0.1679, 0.2526]], "relaxed_in": "r²SCAN", "starting_structure": "a calculated one from the Alexandria database"}, "values": {"sites": {"Ti": {"Vzz_1e21_V_per_m2": -1.49, "asymmetry": 0.9, "isotope": "49Ti", "quadrupole_coupling_size_MHz": 8.93, "highest_NQR_line_MHz": 1.75}, "Ni1": {"Vzz_1e21_V_per_m2": 6.62, "asymmetry": 0.86, "isotope": "61Ni", "quadrupole_coupling_size_MHz": 25.9, "highest_NQR_line_MHz": 14.5}, "Ni2": {"Vzz_1e21_V_per_m2": 2.29, "asymmetry": 0.44, "isotope": "61Ni", "quadrupole_coupling_size_MHz": 8.96, "highest_NQR_line_MHz": 4.62}, "Ni3": {"Vzz_1e21_V_per_m2": -1.82, "asymmetry": 0.42, "isotope": "61Ni", "quadrupole_coupling_size_MHz": 7.14, "highest_NQR_line_MHz": 3.67}, "Pt1": {"Vzz_1e21_V_per_m2": 9.9, "asymmetry": 0.38, "Vzz_axis": "along c"}, "Pt2": {"Vzz_1e21_V_per_m2": 9.18, "asymmetry": 0.15, "Vzz_axis": "at 50° to its shortest bond (to Ni)"}}}, "ground_state": {"method": "r²SCAN", "program": "our DFT code", "energy_above_hull_meV_per_atom": 9, "magnetic_order": "ferromagnetic"}, "notes_on_the_results": {"notes": ["By Löwdin's projections in our DFT code, Pt1's d orbitals hold 8.98 electrons, and dxy + dx²−y² − (dxz + dyz)/2 − dz² is −0.05, with z along the axis of Vzz; Pt2's d orbitals hold 9.01 electrons, and dxy + dx²−y² − (dxz + dyz)/2 − dz² is −0.06, with z along the axis of Vzz. These counts move charge from anions to cations, so they compare only between sites with like neighbours, and to about 0.03 electron. A positive imbalance makes Vzz more positive, but uneven p orbitals, which aren't counted, often outweigh it.", "The gradient at Pt1 and Pt2 is what is left of large parts that cancel.", "The gradient at Ni1, Ni2 and Ni3 is less sure than the known error says. In our repeats of gradients over 0.3 × 10²¹ V/m² that passed our other checks, our DFT code's and VASP's sizes differed by over a quarter at 17 of 48 sites of Ni, against 4% of the sites of most other elements.", "At Ti, Ni1, Ni2 and Ni3, a coarser mesh of k-points may change the gradient by up to a quarter, or by 0.04 × 10²¹ V/m² where it is small.", "We haven't compared a gradient at Pt1 and Pt2 with measurement, so the known error doesn't cover it.", "Where the asymmetry is near 1, Vzz's sign and axis say little."]}, "run_times": {"this_property": ["Our DFT code, r²SCAN single point with electric field gradients (12 atoms, 1,152 k-points, spin-polarised): 89 s on 16 vCPUs (Intel Xeon).", "Our DFT code, r²SCAN single point with electric field gradients on a coarser k-mesh as a check (12 atoms, 540 k-points, spin-polarised): 7.4 min on 4 vCPUs (Intel Xeon).", "Our DFT code, r²SCAN single point (12 atoms, 600 k-points, spin-polarised): 1.7 min on 16 vCPUs (AMD EPYC).", "Together these used 80 vCPU-minutes."]}}